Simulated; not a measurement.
{"formula": "Y4NiTe2Se", "space_group": "P2/m", "property": "orbital make-up of the electronic states", "method": {"name": "r²SCAN+rVV10, with Löwdin's projections of the states", "program": "our DFT code", "known_error": "In our tests on 61 crystals, our DFT code and VASP agreed within 0.05 eV on a centre and 1 point on a share nine times in ten, but another choice of orbitals often changes a share by 10 to 60% of itself, and typically moves a centre by 0.1 eV, or by 0.3 for an early metal's d and 0.7 for a metal's p."}, "notes": ["Our DFT code projects the states on free atoms' orbitals, made orthogonal by Löwdin's method, and our own script averages over energy, so counts and shares are approximate.", "A shell's centre is the mean energy of the middle 80% of its filled states, over all its element's atoms, and its marks are the means around their 10% and 90% points. Its count includes its share of the bonds, so a formally empty shell has one too.", "Energies are from the Fermi level, and states are counted down to −12 eV, or −17 for Y 4d, Te 5s, Te 5p and Se 4p. A shell may have gaps between its marks, so its centre is a mean and needn't be a level. Weight in a distant band can pull a mark far out, and the centre too.", "Densities of states are of both spins, and are converged to about 5%, except beside narrow peaks and in dips. Those at the Fermi level are averaged over about 0.1 eV, so beside a steep edge they take in its tail.", "The rest of the states lies in shells that aren't named, such as most elements' outer s, or in no orbital, as between the atoms. Most metals' empty p shells aren't projected on, so their neighbours' counts and shares take in part of that weight.", "The d shell of Y is wide enough to take in part of the neighbours' states, so its weight in the filled states and at the Fermi level can be too high.", "These states are calculated without spin–orbit coupling, which would split Se 4p and Te 5p."], "values": {"filled_shells": {"Y 4d": {"electrons_per_atom": 2.1, "centre_eV": -2.64, "lower_mark_eV": null, "upper_mark_eV": -0.3}, "Ni 3d": {"electrons_per_atom": 8.8, "centre_eV": -1.95, "lower_mark_eV": -2.3, "upper_mark_eV": -1.7}, "Te 5s": {"electrons_per_atom": 1.6, "centre_eV": -12.19, "lower_mark_eV": -12.7, "upper_mark_eV": -11.3}, "Te 5p": {"electrons_per_atom": 4.6, "centre_eV": -3.81, "lower_mark_eV": -5.2, "upper_mark_eV": -2.4}, "Se 4p": {"electrons_per_atom": 4.6, "centre_eV": -4.8, "lower_mark_eV": -5.7, "upper_mark_eV": -3.6}}, "states_at_the_fermi_level_per_eV_per_atom": 0.51, "mean_states_per_eV_per_atom_in_ranges_from_the_fermi_level": {"−1.5 to 0 eV": 0.33, "−0.3 to 0 eV": 0.49, "0 to 0.3 eV": 0.71, "0 to 1.5 eV": 0.51}, "shares_at_the_fermi_level_percent": {"Y 4d": 72, "Ni 3d": 6, "Te 5p": 5, "Se 4p": 1, "the rest": 15}, "states_at_the_fermi_level_per_eV_per_atom_of_its_element": {"Y 4d": 0.74, "Ni 3d": 0.24, "Te 5s": 0.005, "Te 5p": 0.11, "Se 4p": 0.049}}, "structure": {"cell": {"a": 7.327, "b": 4.052, "c": 7.42, "beta": 108.48}, "sites": [["Y", "2m", 0.2477, 0, 0.7788], ["Y", "2n", 0.215, 0.5, 0.2047], ["Ni", "1a", 0, 0, 0], ["Te", "1f", 0, 0.5, 0.5], ["Te", "1g", 0.5, 0, 0.5], ["Se", "1e", 0.5, 0.5, 0]], "relaxed_in": "r²SCAN+rVV10", "starting_structure": "a calculated one from the Alexandria database"}, "ground_state": {"method": "r²SCAN+rVV10", "program": "our DFT code", "energy_above_hull_meV_per_atom": 47, "magnetic_order": "none"}, "notes_on_the_results": {"notes": ["Part of Y 4d lies far down, among the s bands, which pull its lower mark down to −7.5 eV, so that isn't given as a value.", "Within 1.5 eV of the Fermi level the density of states, per eV and atom and averaged over about 0.1 eV, is highest (0.82) at −0.45 eV. It stays above half of that from −0.68 to +0.33 eV. Unaveraged, it is under 0.002, as in a gap or a very light band, from about −1.53 to −1.23 eV."]}, "run_times": {"this_property": ["Our DFT code, r²SCAN+rVV10 single point with density of states (8 atoms, 225 k-points, 1,600-point k-mesh for the density of states): 51 s on 16 vCPUs (AMD EPYC)."]}}